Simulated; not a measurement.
{"what": "Decomposition of Ru(chd)(CO)3 in the gas", "formula": "RuC9H8O3", "abbreviations": {"chd": "1,3-cyclohexadiene, C6H8"}, "about": "The first step by which one uncharged molecule falls into two, in the gas, which competes with atomic layer deposition. Routes of several steps, chains of radicals, reactions between molecules and those on surfaces weren't searched, and any of them can be far faster. The molecule is a precursor, a co-reactant or a possible by-product of a cycle that deposits a conductor, and may never have been made. Formulas show which atoms are joined, and no multiple bonds.", "method": {"program": "The DFT code, in Gaussian basis sets, with all electrons and scalar relativity (X2C), but for the values that are marked as in plane waves.", "search": "The learned potential OrbMol-v2 searched each species' shapes, conformers and spins. It also ranked the breaking of every bond outside a ring, and the usual eliminations, in which an atom or group moves through a ring of up to six to another that then leaves. It sought the saddles of up to six with low products. DFT followed the loss of each ligand from a metal, and what the potential found likeliest of the rest. Retro-ene steps, those that break two bonds of a ring, and most within one alkyl group weren't searched.", "structures": "The lowest few forms of each low spin, and the saddles, were relaxed in PBE0-D3(BJ), which also gave the harmonic vibrations. That used x2c-TZVPPall on C and H, and the energies' basis on other atoms.", "energies": "Single points on those structures, each with a search for lower electronic states, in x2c-TZVPPall (quadruple zeta from K on) with added diffuse functions, and with no counterpoise correction. Open shells are unrestricted, and so is a singlet where that lowers it. Each species has the spin that is lowest in ωB97M-V, which is the main method, and a saddle has the molecule's. ωB97M(2) is a double hybrid, which can fail badly for a partly filled d shell.", "CCSD(T)": "On restricted Hartree–Fock orbitals, in x2c-TZVPPall, plus MP2's change on going to x2c-QZVPPall with added diffuse functions. Hf to Hg instead have cc-pwCVTZ-PP and cc-pwCVQZ-PP, with core potentials. The valence is correlated, with any shells just under it. It isn't extrapolated to a complete basis.", "plane_waves": "Four functionals that are used on metals' surfaces are shown for comparison, and enter no rate. They are PAW single points on the same structures and spins, with 10 Å or more between periodic images, and cutoffs centred on 510 or 570 eV. RPBE has no dispersion, and optB88-vdW is close kin to rev-vdW-DF2, so their agreement shows little.", "thermal_terms": "An ideal gas of rigid rotors with unscaled harmonic vibrations, in one conformer. The entropy of modes under about 100 cm⁻¹ is damped by Grimme's formula. All the methods share these terms, and the spin–orbit shift.", "charges_and_bond_orders": "Intrinsic charges come from the DFT code's own form of intrinsic atomic orbitals, and bond orders are Wiberg–Mayer indices in similar orbitals.", "rates": "A channel with a saddle has transition-state theory's rate, with no tunnelling. One without is a rough ceiling, as no path was calculated: the equilibrium constant, times the rate at which its products would rejoin at every collision of hard spheres 5 Å across. That ceiling and kT/h cap every channel. A barrier to rejoining, a change of spin or the need to line up can make the real rate lower by powers of ten. Each is then slowed to 100 Pa of N2 by Lindemann and Hinshelwood's formula, with strong collisions and harmonic states. They're forward rates alone, and an error of 10 kJ/mol changes one 8-fold at 300 °C. The shared entropies' error can be tenfold too, and isn't in the spread."}, "check_against_measurements": "On 25 measured binding enthalpies of neutral ligands (mostly CO on transition metals, and amines and ethers on group 13), ωB97M-V is off by a mean of 13 kJ/mol (12%), and misses the marks that were set beforehand. Against 5 measured rates of silanes' and aluminium alkyls' eliminations at high pressure, the rates were off by a mean factor of 18.1 in ωB97M-V, 19.8 in PBE0-D3(BJ) and 86.0 in r²SCAN-D4. As free-energy barriers, in ωB97M-V, 8 differences between them of over 0.2 eV (0.68 on average) were 29% off, and 100% had the right sign. So ωB97M-V missed our pass mark (tenfold, with differences under 50% off and 85% right in sign). No transition metal's rate was checked, nor the slowing at low pressure.", "searched": {"starts_of_the_molecule": 34, "channels_ranked_by_the_learned_potential": 7, "saddles_sought": 0, "saddles_that_it_found": 0}, "doubts": ["A cyclic diene can pass its hydrogens to the metal and on to another ligand, or lose them as H2, in several steps, which the total lacks."], "channels": [{"reaction": "Ru(chd)(CO)3 → Ru(chd)(CO)2 + CO", "how": "a ligand leaves the metal", "products_less_the_molecule": {"enthalpy_at_298_K_kJ_per_mol": {"ωB97M-V": 158.8, "PBE0-D3(BJ)": 177.7, "r²SCAN-D4": 182.0, "ωB97M(2)": 173.0, "CCSD(T)": 161.9}, "agreement": "They agree on its sign, and span 23 kJ/mol, or 15% of ωB97M-V's.", "the_same_in_plane_waves": {"rev-vdW-DF2": 174.7, "r²SCAN+rVV10": 184.2, "optB88-vdW": 170.0, "RPBE": 144.3}, "spin–orbit_shift_within_those_kJ_per_mol (self-consistent two-component PBE0's)": -0.2, "PBE0-D3(BJ)_entropy_at_298_K_and_1_bar_J_per_mol_K": 162}, "ceiling_on_the_forward_rate_at_300_°C": {"log10_per_s_in_100_Pa_of_N2": {"ωB97M-V": 4.0, "PBE0-D3(BJ)": 2.3, "r²SCAN-D4": 1.9, "ωB97M(2)": 2.7, "CCSD(T)": 3.7}, "in_ωB97M-V": {"at_high_pressure": {"log10_per_s": 4.0, "Arrhenius_energy_kJ_per_mol": 158, "log10_of_the_prefactor_per_s": 18.4}, "log10_of_the_share_of_10_Pa_of_this_reactant_that_this_step_alone_would_split_at_equilibrium": -0.9}}}, {"reaction": "Ru(chd)(CO)3 → Ru(CO)3 + chd", "how": "a ligand leaves the metal", "products_less_the_molecule": {"enthalpy_at_298_K_kJ_per_mol": {"ωB97M-V": 269.5, "PBE0-D3(BJ)": 269.0, "r²SCAN-D4": 269.3, "ωB97M(2)": 304.5, "CCSD(T)": 283.1}, "agreement": "They agree on its sign, and span 36 kJ/mol, or 13% of ωB97M-V's.", "the_same_in_plane_waves": {"rev-vdW-DF2": 259.2, "r²SCAN+rVV10": 279.6, "optB88-vdW": 249.3, "RPBE": 190.9}, "spin–orbit_shift_within_those_kJ_per_mol (self-consistent two-component PBE0's)": -0.1, "PBE0-D3(BJ)_entropy_at_298_K_and_1_bar_J_per_mol_K": 206}, "ceiling_on_the_forward_rate_at_300_°C": {"log10_per_s_in_100_Pa_of_N2": {"ωB97M-V": -3.9, "PBE0-D3(BJ)": -3.8, "r²SCAN-D4": -3.9, "ωB97M(2)": -7.1, "CCSD(T)": -5.1}, "in_ωB97M-V": {"at_high_pressure": {"log10_per_s": -3.9, "Arrhenius_energy_kJ_per_mol": 270, "log10_of_the_prefactor_per_s": 20.7}, "log10_of_the_share_of_10_Pa_of_this_reactant_that_this_step_alone_would_split_at_equilibrium": -4.8}}}], "these_channels_together": {"conditions": "10 Pa of the vapour in 100 Pa of N2. In ωB97M-V at 300 °C the fastest is Ru(chd)(CO)3 → Ru(chd)(CO)2 + CO, which has only a ceiling. It's for single molecules, with no oligomer counted.", "fastest_of_them_at_300_°C": "the same in every method", "log10_of_the_ceiling_on_the_forward_rate_per_s": {"100 °C": {"ωB97M-V": -3.8, "PBE0-D3(BJ)": -6.4, "r²SCAN-D4": -7.0, "ωB97M(2)": -5.7, "CCSD(T)": -4.2}, "200 °C": {"ωB97M-V": 0.9, "PBE0-D3(BJ)": -1.1, "r²SCAN-D4": -1.6, "ωB97M(2)": -0.6, "CCSD(T)": 0.6}, "300 °C": {"ωB97M-V": 4.0, "PBE0-D3(BJ)": 2.3, "r²SCAN-D4": 1.9, "ωB97M(2)": 2.7, "CCSD(T)": 3.7}, "400 °C": {"ωB97M-V": 5.7, "PBE0-D3(BJ)": 4.6, "r²SCAN-D4": 4.3, "ωB97M(2)": 4.9, "CCSD(T)": 5.6}}, "spread_across_methods_in_powers_of_ten": {"100 °C": 3.3, "200 °C": 2.6, "300 °C": 2.1, "400 °C": 1.4}, "°C_at_which_the_ceiling_on_the_forward_rate_reaches_0.01_per_s": {"ωB97M-V": 130, "PBE0-D3(BJ)": 180, "r²SCAN-D4": 190, "ωB97M(2)": 170, "CCSD(T)": 140}, "°C_at_which_Ru(chd)(CO)3 → Ru(chd)(CO)2 + CO_alone_would_split_1%_of_10_Pa_of_its_reactant_at_equilibrium": {"ωB97M-V": 225, "PBE0-D3(BJ)": 285, "r²SCAN-D4": 300, "ωB97M(2)": 270, "CCSD(T)": 235}}, "species": [{"species": "Ru(chd)(CO)3", "spin_in_ωB97M-V": "singlet", "spins_relaxed_in_DFT": ["singlet"], "in_PBE0-D3(BJ)": {"ligands": [{"ligand": "chd", "count": 1, "distances_Å": {"Ru–C": [2.179, 2.179, 2.203, 2.203]}, "summed_bond_order": 1.48, "intrinsic_charge_e": -0.35}, {"ligand": "CO", "count": 3, "distances_Å": {"Ru–C": [1.915]}, "summed_bond_order": 0.88, "intrinsic_charge_e": -0.1}], "centre's_charge_e": {"intrinsic": 0.64, "Bader": 0.76}, "dipole_moment_D": 2.64, "highest_filled_level_eV": -6.57, "orbital_gap_eV": 5.84, "zero_point_energy_kJ_per_mol": 396.4, "entropy_at_298_K_J_per_mol_K": 462, "atoms_Å": "Ru 0.000 0.000 0.000; C 0.260 1.461 1.595; H 0.654 2.446 1.381; C 1.113 0.363 1.838; H 2.190 0.470 1.817; C 0.447 -0.897 1.962; H 1.087 -1.773 1.989; C -0.808 -0.993 2.799; H -1.316 -1.933 2.575; H -0.532 -1.040 3.858; C -1.733 0.197 2.536; H -2.707 -0.142 2.180; H -1.922 0.750 3.463; C -1.131 1.133 1.514; H -1.787 1.927 1.173; C -0.264 1.271 -1.408; O -0.449 2.044 -2.225; C -1.415 -1.197 -0.446; O -2.279 -1.913 -0.643; C 1.416 -0.894 -0.929; O 2.264 -1.448 -1.451"}}, {"species": "Ru(chd)(CO)2", "spin_in_ωB97M-V": "singlet", "spins_relaxed_in_DFT": ["singlet"], "in_PBE0-D3(BJ)": {"ligands": [{"ligand": "chd", "count": 1, "distances_Å": {"Ru–C": [2.085, 2.149, 2.196, 2.253]}, "summed_bond_order": 1.74, "intrinsic_charge_e": -0.27}, {"ligand": "CO", "count": 1, "distances_Å": {"Ru–C": [1.875]}, "summed_bond_order": 1.06, "intrinsic_charge_e": -0.11}, {"ligand": "CO", "count": 1, "distances_Å": {"Ru–C": [1.887]}, "summed_bond_order": 1.01, "intrinsic_charge_e": -0.12}], "centre's_charge_e": {"intrinsic": 0.5, "Bader": 0.66}, "atoms_Å": "Ru 0.000 0.000 0.000; C 0.599 0.527 1.995; H 1.077 -0.162 2.678; C -0.804 0.676 1.928; H -1.448 -0.001 2.481; C -1.325 1.553 0.954; H -2.400 1.541 0.809; C -0.633 2.871 0.681; H -0.949 3.249 -0.292; H -0.968 3.607 1.419; C 0.894 2.726 0.734; H 1.320 3.361 1.520; H 1.345 3.057 -0.204; C 1.299 1.296 0.991; H 2.362 1.102 0.889; C 1.379 -1.194 -0.436; O 2.250 -1.896 -0.678; C -0.204 0.674 -1.750; O -0.227 1.228 -2.752"}}, {"species": "CO", "spin_in_ωB97M-V": "singlet", "in_PBE0-D3(BJ)": {"bond_lengths_Å": {"C–O": [1.12]}, "atoms_Å": "C 0.000 0.000 0.000; O -1.112 0.001 -0.160"}}, {"species": "Ru(CO)3", "spin_in_ωB97M-V": "singlet", "spins_relaxed_in_DFT": ["singlet", "triplet"], "other_low_spins'_electronic_energies_over_it_kJ_per_mol": {"triplet": {"ωB97M-V": 30.9, "PBE0-D3(BJ)": 32.8, "r²SCAN-D4": 33.7, "ωB97M(2)": 53.0}}, "in_PBE0-D3(BJ)": {"ligands": [{"ligand": "CO", "count": 1, "distances_Å": {"Ru–C": [1.799]}, "summed_bond_order": 1.38, "intrinsic_charge_e": 0.01}, {"ligand": "CO", "count": 2, "distances_Å": {"Ru–C": [1.917]}, "summed_bond_order": 0.94, "intrinsic_charge_e": -0.09}], "centre's_charge_e": {"intrinsic": 0.17, "Bader": 0.53}, "atoms_Å": "Ru 0.000 0.000 0.000; C 1.602 0.596 0.563; O 2.620 0.991 0.909; C 0.914 -1.406 -0.930; O 1.481 -2.322 -1.303; C -0.750 0.625 1.651; O -1.107 0.837 2.713"}}, {"species": "chd", "spin_in_ωB97M-V": "singlet", "in_PBE0-D3(BJ)": {"bond_lengths_Å": {"C–H": [1.08, 1.09, 1.1], "C–C": [1.33, 1.46, 1.5, 1.52]}, "atoms_Å": "C 0.000 0.000 0.000; H 0.050 1.006 0.400; C -1.059 -0.330 -0.946; H -1.884 0.361 -1.071; C -0.996 -1.452 -1.667; H -1.762 -1.681 -2.400; C 0.181 -2.370 -1.533; H -0.088 -3.392 -1.805; H 0.949 -2.053 -2.254; C 0.758 -2.335 -0.123; H 0.102 -2.897 0.558; H 1.725 -2.841 -0.098; C 0.875 -0.931 0.388; H 1.640 -0.699 1.121"}}], "relaxed_again_in_plane_waves": {"method": "From the same search, relaxed in rev-vdW-DF2 with the spin held, and with vibrations by finite differences. Its entropy is harmonic, at 1 bar, with softer modes raised to 50 cm⁻¹.", "species": [{"species": "Ru(chd)(CO)3", "in_rev-vdW-DF2": {"spin": "singlet", "entropy_at_298_K_J_per_mol_K": 487, "wavenumbers_cm⁻¹_(imaginary_as_negative)": "54 67 68 76 85 87 148 242 329 367 392 401 444 445 459 461 462 508 529 530 560 584 623 795 824 834 838 867 908 923 988 993 1015 1062 1098 1128 1171 1224 1241 1301 1317 1383 1408 1424 1441 1458 1971 1976 2037 2906 2919 2966 2984 3050 3052 3084 3098"}}]}, "run_times": ["search over shapes, conformers and spins, with the learned potential OrbMol-v2, 5 runs (2 to 21 atoms): 9 to 152 s each on 4 vCPUs (AMD EPYC, Intel Xeon).", "rev-vdW-DF2 relaxations and vibrations in plane waves, in the DFT code (21 atoms): 1,041 s on 16 vCPUs (AMD EPYC).", "single points in four functionals in plane waves, in the DFT code, 2 runs (21 atoms): 80 to 92 s each on 16 vCPUs (AMD EPYC).", "PBE0-D3(BJ) relaxations and vibrations, in the DFT code (21 atoms): 176 s on 16 vCPUs (AMD EPYC).", "single points in four functionals, with PBE0's charges and bond orders, in the DFT code (21 atoms): 113 s on 16 vCPUs (AMD EPYC).", "survey of the ways to fall apart, with the learned potential OrbMol-v2 (21 atoms): 128 s on 4 vCPUs (AMD EPYC).", "PBE0 single points without and with spin–orbit coupling, in the DFT code, 2 runs (19 to 21 atoms): 14 to 17 s each on 8 vCPUs (AMD EPYC).", "CCSD(T) in a triple-zeta basis, and MP2 in a quadruple-zeta one, in the DFT code, 2 runs (19 to 21 atoms): 25 to 38 s each on one H200.", "PBE0-D3(BJ) relaxations and vibrations, in the DFT code (19 atoms): 226 s on 8 vCPUs (AMD EPYC).", "single points in four functionals, with PBE0's charges and bond orders, in the DFT code (19 atoms): 338 s on 8 vCPUs (AMD EPYC).", "single points in four functionals in plane waves, in the DFT code, 4 runs (2 to 19 atoms): 57 to 161 s each on 8 vCPUs (AMD EPYC).", "PBE0-D3(BJ) relaxations and vibrations, in the DFT code, 3 runs (2 to 14 atoms): 9 to 2,728 s each on 4 vCPUs (AMD EPYC).", "single points in four functionals, with PBE0's charges and bond orders, in the DFT code, 4 runs (2 to 14 atoms): 7 to 179 s each on 4 vCPUs (AMD EPYC).", "PBE0 single points without and with spin–orbit coupling, in the DFT code, 3 runs (2 to 14 atoms): 4 to 14 s each on 4 vCPUs (AMD EPYC).", "CCSD(T) in a triple-zeta basis, and MP2 in a quadruple-zeta one, in the DFT code (2 atoms): 4 s on 4 vCPUs (AMD EPYC).", "CCSD(T) in a triple-zeta basis, and MP2 in a quadruple-zeta one, in the DFT code, 2 runs (7 to 14 atoms): 28 to 66 s each on 16 vCPUs (AMD EPYC)."]}